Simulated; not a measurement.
{"formula": "PdPtAuAl", "space_group": "P4mm", "property": "Bader charges", "method": {"name": "r²SCAN, with Bader's analysis of the density", "program": "our DFT code", "known_error": "In our tests on over 100 crystals, our DFT code's and VASP's mean charges of an element differed by 0.01 e in the median, and by about 0.3 e at most, in perchlorates, where our DFT code's match a calculation with all the electrons."}, "notes": ["A Bader charge is not an oxidation state: in a salt it's usually smaller, and in an alloy it also counts how the atoms share the space.", "Our own script averages the atoms' charges, and gives any maximum of the density on a bond between two like atoms of a non-metal or metalloid to those atoms.", "Electrons between the atoms, as in an electride, count as an atom's unless the density has a maximum there.", "The values leave out spin–orbit coupling."], "structure": {"cell": {"a": 2.903, "c": 7.22}, "sites": [["Pd", "1a", 0, 0, 0], ["Pt", "1a", 0, 0, 0.4301], ["Au", "1b", 0.5, 0.5, 0.7203], ["Al", "1b", 0.5, 0.5, 0.2168]], "relaxed_in": "r²SCAN", "starting_structure": "a calculated one from the Alexandria database"}, "values": {"mean_charges_e": {"Pd": -0.86, "Pt": -1.2, "Au": -0.1, "Al": 2.15}, "mean_basin_volumes_Å3": {"Pd": 18.1, "Pt": 20.2, "Au": 17.8, "Al": 4.8}}, "ground_state": {"method": "r²SCAN", "program": "our DFT code", "energy_above_hull_meV_per_atom": 26, "magnetic_order": "none"}, "run_times": {"this_property": ["Our DFT code, r²SCAN single point with Bader charges (4 atoms, 3,468 k-points): 28 s on 4 vCPUs (AMD EPYC)."]}}